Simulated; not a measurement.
{"material": "amorphous Ta₃₉Hf₃₁Ti₂₁Zr₉ oxide", "family": "amorphous high-κ oxides", "design": {"base": "Ta", "second": "Zr", "second_percent": 9, "third": "Hf", "third_percent": 31, "fourth": "Ti", "fourth_percent": 21, "nitrogen": 0}, "nominal_atomic_percent": {"Hf": 9.7, "O": 68.7, "Ta": 12.21, "Ti": 6.57, "Zr": 2.82}, "method": "One cell of this glass, which learned potentials quenched from the melt and DFT then relaxed. One cell's values scatter about the glass's. Springs kept the hot anions from pairing. So fast a quench leaves more disorder than a real glass has, and the composition may really crystallise or unmix. VASP then calculated the cells in r²SCAN+rVV10 at one k-point, without spin. A cell counts as relaxed if no force is over 0.15 eV/Å. A learned potential proposes how the ions follow a strain or a field, and directions in which it slides are pinned. That can leave one cell's modulus a fifth too high. The moduli are Voigt's averages, an upper bound. Neighbours are counted within 1.32 times the cation's usual distance to its three nearest anions, and their means are over the cations. The mean bond length averages each kind of bond's median. The formation energy is from the elements' crystals and molecules, whose runs had their own cutoff and k-meshes, with no correction. The electrons' responses are plain r²SCAN's. The spectrum is of independent electrons on a finer mesh, with the empty bands raised by HSE06's shift. Tauc's line is fitted where α is 30,000 to 200,000 per cm, and no gap is given where it ends well below the cells' lowest transitions. The index is at 633 nm, from ε∞ in a finite field, with that spectrum's dispersion.", "check_against_measurements": {"summary": "Against measurements on dense films and bulk glasses of oxides and oxynitrides, this method's mean error, and its root-mean-square error in a change, were: density 1% low and 5% (45 cases); Young's modulus 18% low and 21% (29 cases); index 1% high and 3% (34 cases); dielectric constant κ 3% low and 37% (76 cases); Tauc gap 13% low and 23% (31 cases, and 1 with no value). Over amorphous materials of all sorts, they were 1% high and 2% for 50 bond lengths, and 1% high and 13% for 53 coordination numbers. No formation energy or thermal conductivity was compared.", "properties": {"density": {"bar": "met", "least_change_taken_as_resolved": "12%"}, "Young's modulus": {"bar": "missed, with an error in a change of 21% (23% among films), against a bar of 11% and 64% for predicting no change", "least_change_taken_as_resolved": "26%"}, "refractive index": {"bar": "missed, with an error in a change of 4.1% among films, against a bar of 3.5% and 19% for predicting no change", "least_change_taken_as_resolved": "7%"}, "dielectric constant κ": {"bar": "missed, with an error in a change of 37% (45% among films), against a bar of 15% and 90% for predicting no change", "least_change_taken_as_resolved": "57%"}, "Tauc gap": {"bar": "missed, with an error in a change of 23%, against a bar of 9% and 39% for predicting no change", "least_change_taken_as_resolved": "26%"}, "mean bond length": {"bar": "missed, with an error in a change of 2.7% among films, against a bar of 2% and 22% for predicting no change", "least_change_taken_as_resolved": "4%"}, "mean coordination number": {"bar": "missed, with an error in a change of 13% (15% among films), against a bar of 10% and 69% for predicting no change", "least_change_taken_as_resolved": "17%"}}}, "atoms_in_the_cell": {"Hf": 10, "O": 68, "Ta": 12, "Ti": 6, "Zr": 3}, "density_g_per_cm3": 7.857, "youngs_modulus_gpa": 131.553, "mean_coordination": 6.161, "mean_bond_length_angstrom": 2.035, "formation_energy_ev_per_atom": -3.345, "static_dielectric_constant": 24.069, "refractive_index": 2.229, "tauc_gap_ev": 4.346, "bulk_modulus_gpa": 119.358, "shear_modulus_gpa": 49.971, "electronic_dielectric_constant": 4.767, "hse06_gap_between_levels_at_gamma_ev": 3.971, "failures": [], "structure_from_the_learned_potential": {"cubic_cell_side_angstrom": 10.619, "positions_angstrom": {"Hf": [[4.1, 5.207, 5.252], [8.214, 8.189, 2.595], [4.45, 1.836, 6.371], [1.907, 0.038, 8.596], [7.139, 6.634, 10.485], [10.263, 4.895, 9.719], [9.593, 1.654, 8.465], [6.009, 0.461, 3.58], [0.976, 6.963, 7.383], [9.421, 9.305, 5.811]], "O": [[1.044, 8.259, 0.3], [5.79, 5.9, 9.023], [2.939, 0.088, 10.359], [8.721, 6.786, 1.173], [2.037, 3.417, 9.987], [1.088, 6.98, 2.697], [3.49, 5.631, 1.664], [4.23, 1.229, 4.398], [8.284, 5.236, 9.462], [6.056, 8.213, 7.666], [5.323, 5.266, 3.582], [5.116, 6.77, 6.134], [0.663, 5.533, 0.699], [9.808, 2.989, 9.814], [0.315, 4.356, 3.201], [3.658, 8.087, 1.294], [10.425, 6.884, 9.08], [0.05, 3.116, 5.619], [6.302, 9.842, 9.755], [9.177, 6.497, 3.564], [9.959, 0.674, 6.181], [2.547, 2.981, 6.273], [7.267, 5.38, 6.616], [7.036, 1.521, 5.035], [0.554, 8.096, 5.691], [2.844, 6.439, 9.582], [4.614, 3.588, 0.199], [3.118, 3.982, 3.763], [8.345, 4.039, 4.512], [8.9, 4.242, 1.458], [7.521, 10.135, 2.711], [7.112, 2.838, 9.933], [5.072, 3.578, 5.664], [5.76, 2.703, 7.873], [9.378, 1.513, 3.656], [8.773, 1.297, 1.044], [9.395, 9.302, 1.034], [0.94, 1.878, 7.957], [8.495, 2.888, 7.205], [0.906, 0.391, 2.035], [10.024, 5.894, 6.415], [1.907, 5.659, 5.305], [1.604, 1.761, 4.235], [9.4, 8.986, 7.804], [2.893, 7.444, 7.031], [9.67, 9.309, 3.693], [2.422, 0.3, 6.614], [3.185, 2.195, 1.818], [5.457, 9.571, 4.803], [0.895, 4.842, 8.083], [8.186, 8.184, 9.635], [4.595, 10.418, 2.114], [2.221, 9.371, 3.892], [5.304, 0.341, 7.534], [6.328, 2.524, 2.272], [8.105, 7.668, 5.398], [3.43, 1.992, 8.485], [5.126, 1.07, 10.508], [4.161, 8.558, 9.324], [7.511, 9.731, 6.345], [1.21, 8.812, 8.395], [10.602, 0.045, 9.49], [3.683, 7.101, 3.92], [6.451, 7.592, 3.514], [6.109, 8.137, 1.028], [6.047, 5.614, 1.291], [3.702, 4.988, 7.606], [7.916, 0.544, 8.588]], "Ta": [[2.256, 6.824, 0.652], [8.713, 2.365, 5.244], [4.754, 9.646, 0.209], [2.425, 3.706, 8.095], [5.042, 6.92, 2.357], [10.171, 8.736, 9.793], [3.456, 2.196, 10.56], [7.763, 2.813, 1.043], [1.874, 7.583, 4.238], [9.743, 0.157, 2.318], [8.595, 5.768, 5.37], [4.395, 7.065, 8.103]], "Ti": [[1.414, 3.889, 4.5], [6.132, 1.14, 8.894], [7.465, 9.309, 8.236], [10.039, 5.567, 2.201], [6.265, 8.28, 5.662], [1.135, 1.481, 5.974]], "Zr": [[4.548, 3.902, 2.255], [6.917, 4.266, 8.192], [2.756, 0.509, 3.067]]}}, "structure_relaxed_by_dft": {"cubic_cell_side_angstrom": 10.581, "positions_angstrom": {"Hf": [[4.085, 5.176, 5.256], [8.138, 8.179, 2.507], [4.479, 1.806, 6.348], [1.949, 10.554, 8.584], [7.1, 6.603, 10.425], [10.161, 4.873, 9.765], [9.591, 1.61, 8.405], [6.0, 0.519, 3.54], [0.996, 6.856, 7.379], [9.388, 9.256, 5.779]], "O": [[1.041, 8.229, 0.303], [5.72, 5.925, 8.974], [2.906, 0.101, 10.391], [8.743, 6.769, 1.102], [2.029, 3.408, 9.966], [1.092, 6.962, 2.742], [3.504, 5.611, 1.642], [4.229, 1.269, 4.354], [8.195, 5.189, 9.41], [5.994, 8.221, 7.625], [5.33, 5.237, 3.589], [5.111, 6.745, 6.113], [0.725, 5.518, 0.71], [9.774, 2.951, 9.755], [0.288, 4.354, 3.228], [3.684, 8.052, 1.273], [10.35, 6.828, 9.05], [0.062, 3.089, 5.623], [6.277, 9.784, 9.742], [9.093, 6.511, 3.526], [9.916, 0.674, 6.193], [2.567, 2.928, 6.228], [7.228, 5.349, 6.567], [6.974, 1.535, 5.048], [0.524, 8.035, 5.704], [2.786, 6.475, 9.467], [4.619, 3.578, 0.201], [3.112, 3.978, 3.766], [8.324, 4.009, 4.467], [8.988, 4.272, 1.347], [7.492, 10.128, 2.665], [7.081, 2.82, 9.891], [5.09, 3.577, 5.689], [5.685, 2.68, 7.89], [9.349, 1.472, 3.674], [8.758, 1.321, 1.036], [9.337, 9.285, 0.988], [0.974, 1.868, 7.914], [8.435, 2.855, 7.182], [0.911, 0.378, 2.023], [9.999, 5.835, 6.372], [1.889, 5.619, 5.337], [1.595, 1.743, 4.209], [9.353, 8.984, 7.781], [2.872, 7.479, 6.884], [9.6, 9.26, 3.666], [2.435, 0.26, 6.589], [3.185, 2.201, 1.835], [5.438, 9.587, 4.773], [0.833, 4.775, 8.106], [8.13, 8.136, 9.564], [4.585, 10.378, 2.111], [2.209, 9.35, 3.932], [5.33, 0.323, 7.526], [6.356, 2.522, 2.264], [8.079, 7.634, 5.45], [3.395, 1.94, 8.469], [5.1, 1.059, 10.482], [4.061, 8.619, 9.238], [7.484, 9.728, 6.304], [1.196, 8.729, 8.356], [0.027, 0.034, 9.436], [3.686, 7.061, 3.91], [6.433, 7.584, 3.541], [6.142, 8.093, 1.063], [6.076, 5.567, 1.302], [3.618, 4.986, 7.556], [7.904, 0.535, 8.606]], "Ta": [[2.26, 6.809, 0.628], [8.673, 2.353, 5.252], [4.716, 9.624, 0.207], [2.363, 3.647, 8.058], [5.043, 6.879, 2.368], [10.113, 8.687, 9.738], [3.433, 2.201, 10.538], [7.784, 2.857, 1.017], [1.886, 7.561, 4.301], [9.7, 0.158, 2.305], [8.56, 5.75, 5.327], [4.341, 7.088, 8.023]], "Ti": [[1.407, 3.86, 4.512], [6.132, 1.148, 8.906], [7.42, 9.301, 8.188], [10.069, 5.614, 2.223], [6.238, 8.28, 5.619], [1.159, 1.432, 5.947]], "Zr": [[4.562, 3.881, 2.264], [6.832, 4.263, 8.132], [2.752, 0.496, 3.04]]}}, "run_times": ["melt and quench on the learned potential PET-MAD-S 1.6 (with VASP's single points, to correct its pressure), 6 runs (96 to 102 atoms): 9,287 to 11,154 s each on 4 vCPUs (AMD EPYC).", "r²SCAN+rVV10 relaxation in VASP, 6 runs (96 to 102 atoms): 409 to 2,057 s each on 16 vCPUs (AMD EPYC, Intel Xeon).", "r²SCAN response to a field in VASP, 4 runs (99 to 102 atoms): 2,194 to 2,755 s each on 16 vCPUs (AMD EPYC, Intel Xeon).", "r²SCAN+rVV10 force constants in VASP, 4 runs (99 to 102 atoms): 931 to 1,321 s each on 16 vCPUs (AMD EPYC, Intel Xeon).", "r²SCAN+rVV10 elastic constants in VASP, 5 runs (99 to 102 atoms): 1,174 to 2,902 s each on 16 vCPUs (AMD EPYC, Intel Xeon).", "HSE06 levels in VASP, 4 runs (99 to 102 atoms): 168 to 408 s each on 16 vCPUs (AMD EPYC, Intel Xeon).", "r²SCAN optical spectrum in VASP, 4 runs (99 to 102 atoms): 608 to 1,154 s each on 16 vCPUs (AMD EPYC, Intel Xeon).", "r²SCAN+rVV10 elastic constants in VASP, with no result: 919 s on 16 vCPUs (Intel Xeon)."]}